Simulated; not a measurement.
{"title": "Dissociative adsorption, on bare InAs(110): AlMe₃ monomer dissociates at its bond to Me", "sort": "dissociative adsorption", "process": "Steps of this sort occur in chemical vapour and atomic layer deposition. These molecules and this surface are one of many combinations that were calculated for comparison, and need not be a working process.", "equation": "AlMe₃ → AlMe₂* + Me*", "notation": "A star marks what is bound to the surface. Me is methyl. AlMe₃ arrives as a monomer. Such compounds can form dimers or chains, and the energies leave out what it takes to part those.", "surface": "bare InAs(110)", "molecules": ["AlMe₃, trimethylaluminium (TMA)"], "series": [{"series": "on several surfaces: AlMe₃ monomer dissociates at its bond to Me", "what_changes": "the surface", "here": "bare InAs(110)"}, {"series": "on bare InAs(110): MMe₃ dissociates at its bond to Me", "what_changes": "the central atom M", "here": "Al (monomer)"}], "method": {"slab": "The slab was cut from the bulk crystal, with 5 atomic layers and a bare, relaxed back. The lowest 2 are held. The cell has r²SCAN+rVV10's own lattice constants. For this record DFT relaxed all but the 24 held atoms of the slab's 60 (In₃₀As₃₀), in a periodic cell of 12.90 by 12.16 Å at 90° (1.57 nm²) that is 27.5 Å high.", "dft": "Plane-wave PAW DFT in our DFT code, with a cutoff of 510 eV (around which the plane waves fade out), a 2×2 mesh of k-points shifted from Γ by 0.5 and 0.5 of a step, Gaussian smearing of 0.01 eV and a dipole correction. Each gas is one molecule in a box, at the same cutoff. Structures were converged on r²SCAN+rVV10's own forces, to 0.03 eV/Å unless a doubt says otherwise, by our optimiser, in which a learned potential only chooses the next point. Each energy is then a single point with a search for lower electronic states, magnetic ones included. The values in HSE06-D3(BJ), rev-vdW-DF2, RPBE and ωB97M-V are such single points on r²SCAN+rVV10's structures, and not those methods' own minima or saddles. RPBE has no dispersion term, so can put a state that dispersion binds, as it does a large adsorbed molecule, far too high.", "search": "Paths were searched with the potential PET-MAD (PET-MAD-S 1.6, learned from r²SCAN without spin), with D3(BJ) added. From 4 choices of reacting atoms it relaxed 201 poses with the bonds half made, tried to climb from 13 of them to saddles, and drove the bonds from 20 other starts, and found 27 paths, repeats included. The choices were of these sorts: with the molecule's Al brought to an As atom bonded to three In, and its C to an In atom bonded to three As, across the bond between those; with the molecule's Al brought to an As atom bonded to four In, and its C to an In atom bonded to three As, across the bond between those. A second learned potential made 124 further searches for saddles and relaxed 200 poses of the adsorbed gas. The path that is given began as the second potential's proposal. 5 of the lowest paths were then tried in DFT. The record gives one that runs downhill from the gas if there is one, and otherwise the lowest, preferring those without side reactions. Each saddle has a negative curvature in DFT, and was followed down on both sides. A lower path, or another reaction altogether, may exist. Any barrier between the gas and the path's start wasn't searched for in DFT.", "zero_point_terms": "They are harmonic, from the vibrations of 19 atoms at and around the reacting bonds, with all the others held. Each is for r²SCAN+rVV10's own states, and needn't suit a method whose value is between others.", "warnings": "The optimiser's points go through the program's interface for dynamics, which can warn of a trajectory's energy whenever the search jumps to an unrelated structure. A real change of electronic state at a given structure shows against its single point, and is then listed as a doubt."}, "known_errors": ["This sort of step missed our check against measurements. Against 2 measured activation energies of water's and methanol's sticking on Si(001), with zero-point terms added, r²SCAN+rVV10 was off by 0.45 eV on average (123% of their mean size), and too low in each. On the same structures the error was 0.27 eV (74%) in HSE06-D3(BJ), 0.33 eV (92%) in rev-vdW-DF2, 0.15 eV (40%) in RPBE. An apparent activation energy of sticking is only a rough measure of the saddle's energy from the gas. No precursor was checked.", "In 97 random steps of this kind, searched with one potential, a second search with twice the tries found a path more than 0.1 eV lower, or one with no barrier, in 16, where barriers averaged 0.9 eV. Three slower ones hadn't ended, and neither search can find a mechanism that wasn't among its routes.", "On our structures, mostly of non-metals, VASP's single points repeated 133 of r²SCAN+rVV10's barriers to 0.008 eV on average (1% of their mean size), and 159 reaction energies to 0.012 eV (1%). A finer k-mesh moved such values by under 0.01 eV on average (under 1%), and by 0.17 eV at most.", "Energies are electronic ones, extrapolated to no smearing, with no zero-point, thermal or entropy terms and no spin–orbit coupling. They hold for this slab and coverage, and the slab's size wasn't varied for this case."], "reacting_bonds": {"site_and_mechanism": "with the molecule's Al brought to an As atom bonded to three In, and its C to an In atom bonded to three As, across the bond between those", "bonds_to_form": ["Al61–As55", "C62–In49"], "bonds_to_break": ["Al61–C62"], "bonds_free_to_break_or_stay": ["As55–In49"]}, "outcome": "One saddle was found on the path.", "values": [{"quantity": "barrier", "definition": "The energy of the saddle less that of the adsorbed complex. The path itself starts 0.28 eV above the latter, and no barrier between those two was calculated.", "eV": {"r²SCAN+rVV10": 0.55, "HSE06-D3(BJ)": 0.53, "rev-vdW-DF2": 0.54, "RPBE": 0.35, "ωB97M-V": 0.43}, "agreement": "The slab's 4 methods with dispersion span 0.12 eV, or 22% of r²SCAN+rVV10's value.", "zero_point_term_to_add_eV": {"r²SCAN+rVV10": -0.01}}, {"quantity": "saddle's energy from the gas", "definition": "The energy of the saddle less that of the reactants apart. It's negative where the saddle lies below the gas's level.", "eV": {"r²SCAN+rVV10": -0.7, "HSE06-D3(BJ)": -0.87, "rev-vdW-DF2": -0.45, "RPBE": 0.27, "ωB97M-V": -0.79}, "agreement": "The slab's 4 methods with dispersion agree on the sign, and span 0.42 eV, or 60% of r²SCAN+rVV10's value. RPBE, without dispersion, has the opposite sign to r²SCAN+rVV10.", "zero_point_term_to_add_eV": {"r²SCAN+rVV10": 0.05}}, {"quantity": "reverse barrier", "definition": "The energy of the saddle less that of the path's end.", "eV": {"r²SCAN+rVV10": 0.36, "HSE06-D3(BJ)": 0.41, "rev-vdW-DF2": 0.36, "RPBE": 0.13, "ωB97M-V": 0.38}, "agreement": "The slab's 4 methods with dispersion span 0.05 eV, or 14% of r²SCAN+rVV10's value.", "zero_point_term_to_add_eV": {"r²SCAN+rVV10": 0.0}}, {"quantity": "adsorption energy", "definition": "The energy of the adsorbed complex less that of the reactants apart. It's negative where the gas binds, before it reacts. Only places near the reacting sites were searched.", "eV": {"r²SCAN+rVV10": -1.26, "HSE06-D3(BJ)": -1.4, "rev-vdW-DF2": -0.99, "RPBE": -0.08, "ωB97M-V": -1.22}, "agreement": "The slab's 4 methods with dispersion agree on the sign, and span 0.41 eV, or 33% of r²SCAN+rVV10's value. RPBE, without dispersion, has the same sign as r²SCAN+rVV10.", "zero_point_term_to_add_eV": {"r²SCAN+rVV10": 0.06}}, {"quantity": "reaction energy", "definition": "The energy of the path's end less that of the reactants apart. It's negative where the step releases energy. The product is the minimum in which this path ends, and may not be the lowest.", "eV": {"r²SCAN+rVV10": -1.06, "HSE06-D3(BJ)": -1.29, "rev-vdW-DF2": -0.81, "RPBE": 0.15, "ωB97M-V": -1.17}, "agreement": "The slab's 4 methods with dispersion agree on the sign, and span 0.48 eV, or 45% of r²SCAN+rVV10's value. RPBE, without dispersion, has the opposite sign to r²SCAN+rVV10.", "zero_point_term_to_add_eV": {"r²SCAN+rVV10": 0.05}}, {"quantity": "reaction energy to the lowest product found", "definition": "The same equation's energy, to the lowest product of a separate search over sites and conformers, which a learned potential proposed and DFT relaxed. No path to that product was calculated. This case's series take this value. Its route or site, before it relaxed: with the molecule's Al brought to an As atom bonded to three In, and its C to an In atom bonded to three As, across the bond between those. In it In49 is bonded to C62, As59, As43 and As55; As55 is bonded to Al61, In51, In40 and In49; Al61 is bonded to C66, C70, As55 and As57; C62 is bonded to H64, H63, H65 and In49. It's the lower of the two in r²SCAN+rVV10, but in ωB97M-V the product of the plain reaction energy lies lower.", "eV": {"r²SCAN+rVV10": -1.11, "HSE06-D3(BJ)": -1.3, "rev-vdW-DF2": -0.85, "RPBE": -0.08, "ωB97M-V": -1.08}, "agreement": "The slab's 4 methods with dispersion agree on the sign, and span 0.45 eV, or 41% of r²SCAN+rVV10's value. RPBE, without dispersion, has the same sign as r²SCAN+rVV10."}], "rate_constants": {"about": "log₁₀ of rates in s⁻¹ over one saddle at one site, by harmonic transition-state theory. Each takes its method's energies, and r²SCAN+rVV10's quantum vibrations of the atoms that the zero-point terms cover, with those under 50 cm⁻¹ raised to that. The spread is that of the methods with dispersion. It isn't the whole error, since tunnelling, other paths, anharmonic motion and the other atoms' entropy are left out. None is given where a barrier is too low for the theory, or from a molecule that the method binds by under 3kT. They haven't been checked against measurements, and aren't rates of growth or etching.", "tables": [{"of": "From the gas over the saddle. It's for a free site and an ideal gas at 1 Torr, and holds while adsorbed molecules mostly desorb again. None is given where they would mostly fill the site.", "rates": [{"celsius": 100, "log10_per_second": {"r²SCAN+rVV10": null, "HSE06-D3(BJ)": null, "rev-vdW-DF2": 4.8, "RPBE": -5.0, "ωB97M-V": null}}, {"celsius": 200, "log10_per_second": {"r²SCAN+rVV10": null, "HSE06-D3(BJ)": null, "rev-vdW-DF2": 3.7, "RPBE": -4.0, "ωB97M-V": null}}, {"celsius": 300, "log10_per_second": {"r²SCAN+rVV10": null, "HSE06-D3(BJ)": null, "rev-vdW-DF2": 3.0, "RPBE": -3.3, "ωB97M-V": null}}, {"celsius": 400, "log10_per_second": {"r²SCAN+rVV10": 4.5, "HSE06-D3(BJ)": null, "rev-vdW-DF2": 2.6, "RPBE": -2.8, "ωB97M-V": null}}]}, {"of": "From the adsorbed complex over the saddle. The molecule can desorb instead, so this doesn't rank gases by how readily they react.", "rates": [{"celsius": 100, "log10_per_second": {"r²SCAN+rVV10": 5.5, "HSE06-D3(BJ)": 5.8, "rev-vdW-DF2": 5.7, "RPBE": null, "ωB97M-V": 7.1}, "spread_in_decades": 1.6}, {"celsius": 200, "log10_per_second": {"r²SCAN+rVV10": 7.1, "HSE06-D3(BJ)": 7.4, "rev-vdW-DF2": 7.3, "RPBE": null, "ωB97M-V": 8.4}, "spread_in_decades": 1.3}, {"celsius": 300, "log10_per_second": {"r²SCAN+rVV10": 8.2, "HSE06-D3(BJ)": 8.4, "rev-vdW-DF2": 8.3, "RPBE": null, "ωB97M-V": 9.2}, "spread_in_decades": 1.0}, {"celsius": 400, "log10_per_second": {"r²SCAN+rVV10": 8.9, "HSE06-D3(BJ)": 9.1, "rev-vdW-DF2": 9.0, "RPBE": null, "ωB97M-V": 9.8}, "spread_in_decades": 0.9}]}, {"of": "Backwards from the path's end over the saddle.", "rates": [{"celsius": 100, "log10_per_second": {"r²SCAN+rVV10": 7.3, "HSE06-D3(BJ)": 6.6, "rev-vdW-DF2": 7.3, "RPBE": 10.4, "ωB97M-V": 6.9}, "spread_in_decades": 0.7}, {"celsius": 200, "log10_per_second": {"r²SCAN+rVV10": 8.3, "HSE06-D3(BJ)": 7.8, "rev-vdW-DF2": 8.3, "RPBE": 10.8, "ωB97M-V": 8.0}, "spread_in_decades": 0.5}, {"celsius": 300, "log10_per_second": {"r²SCAN+rVV10": 9.0, "HSE06-D3(BJ)": 8.5, "rev-vdW-DF2": 9.0, "RPBE": 11.1, "ωB97M-V": 8.8}, "spread_in_decades": 0.5}, {"celsius": 400, "log10_per_second": {"r²SCAN+rVV10": 9.5, "HSE06-D3(BJ)": 9.1, "rev-vdW-DF2": 9.5, "RPBE": 11.2, "ωB97M-V": 9.3}, "spread_in_decades": 0.4}]}]}, "states": {"about": "All of these are r²SCAN+rVV10's, unless a key names another method. An atom's number is its place in the cell, and a bonded neighbour is any atom within about 1.3 times the sum of the covalent radii, which at a saddle can be a mere contact. Energies count from the surface before the step, with any arriving gas far away. An imaginary wavenumber is from DFT's curvature along a direction that the optimiser's model gave, so its size is a lower limit. A slab's gap and edges are those of the whole thin slab at its k-points, surface states and underside included, so they aren't the material's own. Those points omit Γ, so they can overstate even the slab's gap, and serve only to compare states. Where a molecule has no bound empty level, its LUMO is a state of its box. The dipole is the whole cell's, and is positive where its positive end is on top.", "in_order": [{"state": "the surface before the step", "is": "a minimum", "lengths_Å": {"As55–In49": 2.61}, "bonded_neighbours_Å": {"In49": "As43 2.60, As55 2.61, As59 2.61", "As55": "In51 2.61, In49 2.61, In40 2.66"}, "bader_charges_e": {"In49": 0.74, "As55": -0.68}, "gap_eV": {"r²SCAN+rVV10": 1.69, "HSE06-D3(BJ)": 2.0}, "band_edges_from_the_vacuum_eV": {"r²SCAN+rVV10": {"highest_filled": -5.4, "lowest_empty": -3.71}, "HSE06-D3(BJ)": {"highest_filled": -5.54, "lowest_empty": -3.54}}, "dipole_e_Å": 0.0}, {"state": "the arriving gas", "is": "a molecule of AlC₃H₉", "lengths_Å": {"Al61–C62": 1.95}, "bonded_neighbours_Å": {"Al61": "C62 1.95, C66 1.95, C70 1.95", "C62": "H65 1.09, H64 1.09, H63 1.10, Al61 1.95"}, "bader_charges_e": {"Al61": 2.35, "C62": -0.75}, "homo_lumo_gap_eV": {"r²SCAN+rVV10": 5.74, "HSE06-D3(BJ)": 6.39}}, {"state": "the adsorbed complex", "is": "a minimum off the path, the lowest that was found with the gas whole, which may lie at another site", "energy_eV": -1.26, "lengths_Å": {"Al61–C62": 2.0, "Al61–As55": 2.61, "H71–In52": 2.25}, "bonded_neighbours_Å": {"In52": "As58 2.62, As56 2.63, As46 2.64", "As55": "Al61 2.61, In51 2.62, In49 2.62, In40 2.68", "Al61": "C66 1.96, C62 2.00, C70 2.02, As55 2.61", "C62": "H63 1.09, H65 1.10, H64 1.10, Al61 2.00", "H71": "C70 1.10"}, "bader_charges_e": {"In52": 0.83, "As55": -1.0, "Al61": 2.34, "C62": -0.69, "H71": -0.07, "sum over the atoms from the gas": 0.05}, "gap_eV": {"r²SCAN+rVV10": 1.71, "HSE06-D3(BJ)": 2.03}, "dipole_e_Å": -0.05}, {"state": "the path's start", "is": "a minimum", "energy_eV": -0.98, "lengths_Å": {"Al61–As55": 2.67, "C62–In49": 2.55, "Al61–C62": 2.06, "As55–In49": 2.68}}, {"state": "the saddle", "is": "a saddle", "energy_eV": -0.7, "lengths_Å": {"Al61–As55": 2.42, "C62–In49": 2.23, "Al61–C62": 2.81, "As55–In49": 2.71}, "angles_deg": {"C62–Al61–As55": 93, "In49–As55–Al61": 78, "Al61–C62–In49": 79, "As55–In49–C62": 100}, "imaginary_wavenumber_per_cm": 63, "bonded_neighbours_Å": {"In49": "C62 2.23, As43 2.63, As59 2.64, As55 2.71", "As55": "Al61 2.42, In51 2.60, In40 2.63, In49 2.71", "Al61": "C66 1.94, C70 1.95, As55 2.42", "C62": "H64 1.09, H65 1.09, H63 1.10, In49 2.23"}, "bader_charges_e": {"In49": 0.92, "As55": -1.26, "Al61": 2.29, "C62": -0.45, "sum over the atoms from the gas": 0.31}, "gap_eV": {"r²SCAN+rVV10": 1.7, "HSE06-D3(BJ)": 2.01}, "dipole_e_Å": 0.19}, {"state": "the path's end", "is": "a minimum", "energy_eV": -1.06, "lengths_Å": {"Al61–As55": 2.41, "C62–In49": 2.17, "Al61–C62": 5.14, "As55–In49": 2.76}, "bonded_neighbours_Å": {"In49": "C62 2.17, As59 2.64, As43 2.66, As55 2.76", "As55": "Al61 2.41, In51 2.62, In40 2.67, In49 2.76", "Al61": "C70 1.95, C66 1.95, As55 2.41", "C62": "H64 1.09, H65 1.09, H63 1.09, In49 2.17"}, "bader_charges_e": {"In49": 0.96, "As55": -1.26, "Al61": 2.25, "C62": -0.37, "sum over the atoms from the gas": 0.32}, "gap_eV": {"r²SCAN+rVV10": 1.72, "HSE06-D3(BJ)": 2.03}, "dipole_e_Å": 0.24}]}, "structures": {"about": "Positions in Å of the reacting groups and the atoms that hold them, with the vacuum along +z. The slab is periodic in its plane, so two bonded atoms may be printed a cell apart. The minima and saddles are r²SCAN+rVV10's.", "the path's start": "In40 6.41 3.06 12.70; As43 4.31 -1.53 12.71; In49 4.31 0.32 14.56; In51 8.65 0.42 14.42; As55 6.50 1.79 15.03; As59 2.18 1.74 15.13; Al61 6.03 0.07 17.01; C62 4.46 -1.20 16.60; H63 4.76 -1.65 17.56; H64 4.53 -2.05 15.90; H65 3.41 -0.95 16.75; C66 5.53 1.25 18.48; H67 6.32 1.96 18.73; H68 5.31 0.68 19.39; H69 4.63 1.84 18.25; C70 7.71 -0.97 17.00; H71 7.72 -1.69 17.82; H72 7.85 -1.58 16.10; H73 8.60 -0.34 17.15", "the saddle": "In40 6.42 3.15 12.68; As43 4.28 -1.53 12.73; In49 4.19 0.03 14.83; In51 8.74 0.33 14.35; As55 6.45 1.52 14.74; As59 2.17 1.72 15.13; Al61 6.16 1.20 17.12; C62 4.48 -1.02 16.77; H63 4.45 -0.43 17.69; H64 5.35 -1.68 16.77; H65 3.58 -1.65 16.82; C66 4.95 2.36 18.10; H67 5.43 3.33 18.29; H68 4.67 1.95 19.07; H69 4.04 2.57 17.54; C70 7.55 0.05 17.86; H71 7.31 -0.32 18.86; H72 7.73 -0.83 17.23; H73 8.50 0.59 17.93", "the path's end": "In40 6.43 3.02 12.65; As43 4.28 -1.48 12.77; In49 4.09 -0.02 14.99; In51 8.76 0.41 14.38; As55 6.40 1.48 14.82; As59 2.13 1.75 15.16; Al61 6.53 3.45 16.20; C62 4.44 -1.21 16.77; H63 4.44 -0.57 17.65; H64 5.40 -1.72 16.68; H65 3.65 -1.96 16.87; C66 4.83 4.18 16.82; H67 4.90 5.24 17.10; H68 4.50 3.65 17.72; H69 4.01 4.04 16.10; C70 8.23 4.22 16.78; H71 8.12 5.26 17.11; H72 8.62 3.66 17.64; H73 9.02 4.16 16.03"}, "run_times": ["search for the step's paths with the learned potential PET-MAD and D3(BJ) (73 atoms): 2,482 s on 16 vCPUs (AMD EPYC).", "first guesses at the step's saddles with the learned potential PET-MAD and D3(BJ) (73 atoms): 170 s on 16 vCPUs (Intel Xeon).", "searches for saddles and their ends with a learned potential, and not DFT, 3 runs (73 atoms): 4 to 117 s each on one shared H100.", "turning groups about their bonds, with no energies: 2 s on 4 vCPUs (AMD EPYC).", "relaxations with a learned potential, and not DFT, 2 runs (73 atoms): 13 to 82 s each on one shared H100.", "checks of the proposed structures with the learned potential PET-MAD and D3(BJ), 2 runs (73 atoms): 14 to 71 s each on 8 vCPUs (Intel Xeon).", "r²SCAN+rVV10 relaxation in our DFT code, with the learned potential PET-MAD choosing the steps, 9 runs (60 to 73 atoms): 49 to 794 s each on 16 vCPUs (AMD EPYC, Intel Xeon).", "r²SCAN+rVV10 single point in our DFT code, with a search for lower electronic states, 12 runs (60 to 73 atoms): 115 to 961 s each on 16 vCPUs (AMD EPYC, AMD EPYC 9755, Intel Xeon, Intel Xeon 6975P-C).", "r²SCAN+rVV10 relaxation of a molecule in our DFT code, with the learned potential PET-MAD choosing the steps (13 atoms): 20 s on 8 vCPUs (AMD EPYC).", "r²SCAN+rVV10 single point of a molecule in our DFT code, with a search for lower electronic states (13 atoms): 33 s on 8 vCPUs (AMD EPYC).", "r²SCAN+rVV10 search for saddles and their ends in our DFT code, with the learned potential PET-MAD choosing the steps (73 atoms): 2,181 s on 16 vCPUs (AMD EPYC).", "search for the lowest product with the learned potential PET-MAD and D3(BJ) (73 atoms): 442 s on 16 vCPUs (AMD EPYC).", "rev-vdW-DF2 single point in our DFT code, with a search for lower electronic states, 2 runs (60 to 73 atoms): 76 to 247 s each on 16 vCPUs (AMD EPYC, Intel Xeon).", "RPBE single point in our DFT code, with a search for lower electronic states, 2 runs (60 to 73 atoms): 66 to 176 s each on 16 vCPUs (AMD EPYC, Intel Xeon).", "HSE06-D3(BJ) single point in our DFT code, with a search for lower electronic states (73 atoms): 26 s on one H100.", "ωB97M-V single point in our DFT code, with a search for lower electronic states (73 atoms): 84 s on one H100.", "rev-vdW-DF2 single point of a molecule in our DFT code, with a search for lower electronic states (13 atoms): 16 s on 8 vCPUs (AMD EPYC).", "RPBE single point of a molecule in our DFT code, with a search for lower electronic states (13 atoms): 9 s on 8 vCPUs (AMD EPYC).", "HSE06-D3(BJ) single point of a molecule in our DFT code, with a search for lower electronic states (13 atoms): 20 s on 8 vCPUs (AMD EPYC).", "ωB97M-V single point of a molecule in our DFT code, with a search for lower electronic states (13 atoms): 58 s on 8 vCPUs (AMD EPYC).", "HSE06-D3(BJ) single point in our DFT code, with a search for lower electronic states (60 atoms): 32 s on one H200.", "ωB97M-V single point in our DFT code, with a search for lower electronic states (60 atoms): 4,059 s on 16 vCPUs (Intel Xeon).", "rev-vdW-DF2 single points on 3 structures in our DFT code, with a search for lower electronic states (73 atoms): 482 s on 16 vCPUs (AMD EPYC).", "RPBE single points on 3 structures in our DFT code, with a search for lower electronic states (73 atoms): 276 s on 16 vCPUs (AMD EPYC).", "HSE06-D3(BJ) single points on 3 structures in our DFT code, with a search for lower electronic states (73 atoms): 86 s on one H100.", "ωB97M-V single points on 3 structures in our DFT code, with a search for lower electronic states (73 atoms): 261 s on one H100.", "r²SCAN+rVV10 force constants by finite differences in our DFT code, 4 runs (60 to 73 atoms): 729 to 6,637 s each on 16 vCPUs (AMD EPYC, Intel Xeon).", "r²SCAN+rVV10 force constants by finite differences in our DFT code (13 atoms): 259 s on 8 vCPUs (AMD EPYC)."]}